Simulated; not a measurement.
{"formula": "Sc3SeI4Br3", "space_group": "P3m1", "property": "relaxed structure and formation energy", "method": {"name": "r²SCAN+rVV10", "program": "our DFT code", "known_error": "On layered crystals in our tests, it missed measured formation enthalpies by 0.08 eV per atom and volumes by 1.9% on average. Its competing phases and elements may have used any of our builds. Put on one zero, their energies agreed within 0.13 meV per atom in nine of ten, but about one magnetic run in fifty ended in another state."}, "notes": ["A learned potential took the relaxation's first steps, and DFT finished it. No distortion of lower symmetry was looked for, except any that an order of spins or orbitals brings, so the crystal may be unstable against one.", "The values with spin–orbit coupling rest on a further run, with no atom moved. All the others leave it out. In our tests on six compounds, our DFT code and VASP differed by 0.01 eV per atom on average in the coupling's effect on the formation energy.", "The hull is built from a list of measured and predicted phases of these elements, in the same method. Most of those were relaxed by a learned potential and then loosely by DFT, which in a few left the potential's cell as it was.", "In our tests the cohesive energies of 22 transition metals missed by 0.4 eV per atom on average, and a compound carries its elements' errors in proportion.", "A label such as I1 counts that element's sites, in the structure's order.", "Our list of phases has no other structure of this formula, so none was compared.", "The gap of a halide in r²SCAN+rVV10 is typically 25 to 35% too narrow, by our tests.", "With spin–orbit coupling a gap in r²SCAN+rVV10 is usually too narrow, so it needn't be nearer the real one than the gap without."], "structure": {"cell": {"a": 7.98, "c": 6.56}, "sites": [["Sc", "3d", 0.1549, 0.8451, 0], ["Se", "1a", 0, 0, 0.2278], ["I", "1b", "1/3", "2/3", 0.7385], ["I", "3d", 0.5015, 0.4985, 0.2437], ["Br", "3d", 0.8418, 0.1582, 0.763]], "relaxed_in": "r²SCAN+rVV10", "before_relaxation": {"source": "a calculated one from the Open Quantum Materials Database", "space_group": "P3m1", "cell": {"a": 7.981, "c": 6.77}, "sites": [["Sc", "3d", 0.1555, 0.8445, 0], ["Se", "1a", 0, 0, 0.222], ["I", "1b", "1/3", "2/3", 0.7415], ["I", "3d", 0.5007, 0.4993, 0.2403], ["Br", "3d", 0.8402, 0.1598, 0.7711]]}}, "values": {"formation_energy_eV_per_atom": -1.679, "energy_above_hull_meV_per_atom": 28, "cohesive_energy_eV_per_atom": 4.01, "band_gap_eV": 2.0, "gap_is_direct": true, "least_direct_gap_eV": 2.0, "density_g_per_cm3": 4.41, "volume_Å3_per_atom": 32.89, "magnetic_order": "none", "formation_energy_with_spin_orbit_eV_per_atom": -1.668, "band_gap_with_spin_orbit_eV": 1.74, "least_direct_gap_with_spin_orbit_eV": 1.74, "dimensions_of_bonding": 2, "is_polar": true, "nearest_neighbours_Å": {"Sc–Se": 2.61, "Sc–Br": 2.66, "Sc–I": 2.88}, "neighbours": {"Sc": "1 Se at 2.61 Å, 2 Br at 2.66 Å and 3 I (2 at 2.88 and 1 at 3.00 Å) [ScSeBr₂I₃ octahedron, angles 87 to 93°]", "Se": "3 Sc at 2.61 Å", "I1": "3 Sc at 3.00 Å", "I2": "2 Sc at 2.88 Å (96° apart)", "Br": "2 Sc at 2.66 Å (88° apart)"}, "shortest_distances_of_other_pairs_Å": {"Sc–Sc": 3.71}, "lowest_mixture_of_other_formulas": [{"formula": "ScBr3", "space_group": "R-3", "share_of_atoms": 0.364, "formation_energy_eV_per_atom": -1.954, "structure_is_by_analogy": true}, {"formula": "ScI3", "space_group": "R-3", "share_of_atoms": 0.364, "formation_energy_eV_per_atom": -1.437, "structure_is_by_analogy": true}, {"formula": "ScSeI", "space_group": "Pmmn", "share_of_atoms": 0.273, "formation_energy_eV_per_atom": -1.739, "structure_is_from": "Alexandria"}], "energy_above_that_mixture_meV_per_atom": 28}, "notes_on_the_results": {"notes": ["Through its 1 Se, 3 I and 2 Br, Sc shares edges with 4 Sc.", "The strongest bonds, judged by their lengths, form layers, and the shortest contact between those is I–I at 3.99 Å.", "The formation energy is relative to hcp Sc (ferromagnetic in r²SCAN+rVV10, unlike the real metal; the moments lower that metal by about 40 meV per Sc atom), trigonal Se, solid I₂ and solid Br₂.", "No moments survive from a start with parallel spins.", "The band gap is direct, at Γ. The conduction bands are as low at A, to within 0.01 eV."]}, "run_times": {"relaxation_and_ground_state": ["The learned potential PET-MAD, first guess at the structure, which DFT may not use (11 atoms): 22 s on 4 vCPUs (Intel Xeon).", "Our DFT code, r²SCAN+rVV10 single point, 2 runs (11 atoms): 12 s (18 k-points) and 32 s (36 k-points, spin-polarised) on 4 vCPUs (Intel Xeon).", "Our DFT code, r²SCAN+rVV10 relaxation (11 atoms, 36 k-points, 7 steps): 38 s on 4 vCPUs (Intel Xeon).", "Our DFT code, r²SCAN+rVV10 relaxation (11 atoms, 150 k-points, 2 steps): 5 s on 16 vCPUs (AMD EPYC).", "Our DFT code, r²SCAN+rVV10 single point with band energies (11 atoms, 36 k-points, bands at 51 k-points): 6 s on 16 vCPUs (AMD EPYC).", "Our DFT code, r²SCAN+rVV10 single point with band energies (11 atoms, 36 k-points, bands at 19 k-points): 27 s on 4 vCPUs (Intel Xeon).", "Our DFT code, r²SCAN+rVV10+SOC single point with band energies, 2 runs (11 atoms, 18 k-points): 6 s (bands at 6 k-points) and 8 s (with a search for the band edges over many further k-points) on 16 vCPUs (AMD EPYC).", "Together these used 15 vCPU-minutes."]}}